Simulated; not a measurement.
{"formula": "Y8RuCu2", "space_group": "C2/m", "property": "Mössbauer parameters", "of": {"nucleus": "99Ru"}, "method": {"name": "r²SCAN", "program": "dft", "known_error": "In our tests its isomer shifts missed 11 measured ones by 0.06 mm/s on average, of a range of 1.9."}, "notes": ["The parameters are for atoms at rest. Velocities are for the γ ray of 89.4 keV. The coupling is eQVzz, for the excited level's tabulated quadrupole moment Q of +231 mb (Stone, IAEA, INDC(NDS)-0833, 2021).", "The hyperfine field rests on the calculated magnetic order, leaves out its orbital and dipolar parts, which can be as large, and isn't given as a value. In our tests on two oxides, with parallel spins, it was 0.9 and 2.9 times the measured one.", "The isomer shift is against Ru metal, from the density at the nucleus by a straight line that is fitted to the measured shifts of 11 sites. Four of those are complex ions, which we calculated in salts of our own choice. We haven't compared this nucleus's calculated couplings with measured ones.", "The gradients are those of the magnetic state, whose order, uneven filling of the orbitals or slight distortion can give a site a gradient or an asymmetry that the structure's symmetry forbids.", "Where the asymmetry is near 1, the signs and Vzz's axis say little."], "caution": "The crystal's structure or ground state is in some doubt; see the notes after the results.", "values": {"sites": {"Ru": {"isomer_shift_mm_per_s": 0.07, "quadrupole_coupling_mm_per_s": 0.38, "Vzz_1e21_V_per_m2": 4.96, "asymmetry": 0.84, "Vzz_axis": "towards a neighbouring Y", "contact_hyperfine_field_T": null}}}, "structure": {"cell": {"a": 17.311, "b": 5.145, "c": 6.685, "beta": 107.67}, "sites": [["Y", "4i", 0.0899, 0, 0.4374], ["Y", "4i", 0.1676, 0, 0.9758], ["Y", "4i", 0.3031, 0, 0.6779], ["Y", "4i", 0.4662, 0, 0.2031], ["Ru", "2a", 0, 0, 0], ["Cu", "4i", 0.3162, 0, 0.2809]], "relaxed_in": "r²SCAN", "starting_structure": "a calculated one from the Alexandria database"}, "ground_state": {"method": "r²SCAN", "program": "dft", "energy_above_hull_meV_per_atom": 32, "magnetic_order": "ferromagnetic", "kind_of_order_is_decided_in_this_method": false}, "notes_on_the_results": {"notes": ["At Ru the calculation gives a contact hyperfine field of +2.3 T, counted as positive along the crystal's net spin moment.", "By Löwdin's projections, Ru's d orbitals hold 7.54 electrons, and dxy + dx²−y² − (dxz + dyz)/2 − dz² is +0.03, with z along the axis of Vzz. These counts move charge from anions to cations, so they compare only between sites with like neighbours, and to about 0.03 electron. A positive imbalance makes Vzz more positive, but uneven p orbitals, which aren't counted, often outweigh it.", "The remaining notes are on the crystal's structure and ground state.", "The magnetic order is undecided, since a rougher run with opposed spins, which are slight within the atomic spheres, ended near or below parallel spins and wasn't followed up. DFT often gives a metal weak moments that the real one lacks, so this one's may not be real."]}, "run_times": {"this_property": ["r²SCAN single point with electric field gradients, 2 runs (11 atoms, spin-polarised): 47 s (320 k-points) and 2.0 min (800 k-points) on 16 vCPUs (AMD EPYC).", "r²SCAN single point (11 atoms, 320 k-points, spin-polarised): 64 s on 16 vCPUs (AMD EPYC).", "Together these used 62 vCPU-minutes."]}}